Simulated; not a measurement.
{"formula": "ZnGeO3", "space_group": "Amm2", "property": "dielectric response", "method": {"name": "r²SCAN perturbation theory, at 0 K", "program": "our DFT code", "known_error": "In our tests against measurements, in r²SCAN, electronic permittivities of main-group and closed-shell compounds were typically 4% too high (65 crystals), and static ones under 20 were 4% off (85, mostly measured at room temperature)."}, "notes": ["The indices and the reflectance, at normal incidence, hold well below the gap and above the vibrations, and the polarisability is by Clausius and Mossotti's relation. A single permittivity is a mean over directions, and the single index and the reflectance follow from the mean electronic permittivity. The principal indices are listed lowest first, and the birefringence is their spread.", "Tensors have x along a and y in the plane of a and b, and a Born tensor is that of the atom at its site's listed position, with a row for each direction of the field. An element's sites are numbered in the structure's order.", "The listed frequencies are harmonic, at Γ and transverse, with each degenerate set given once. Stability away from Γ wasn't calculated.", "The static permittivity is for a cell that keeps its shape, so it leaves out any part from a piezoelectric strain.", "The remaining notes are on the crystal's structure and ground state.", "The gap of an oxide of Zn, Cd, In or tetravalent Sn in r²SCAN is often half the real one."], "values": {"static_permittivity": 6.49, "electronic_permittivity": 3.11, "ionic_permittivity": 3.38, "refractive_index": 1.76, "principal_refractive_indices": [1.663, 1.8, 1.82], "birefringence": 0.157, "reflectance_below_the_gap": 0.076, "electronic_polarisability_Å3_per_formula_unit": 6.99, "static_permittivity_tensor": [[6.85, 0, 0], [0, 6.88, 0], [0, 0, 5.73]], "electronic_permittivity_tensor": [[3.31, 0, 0], [0, 3.24, 0], [0, 0, 2.77]], "born_charges_e": [{"site": "Zn", "mean": 2.27, "tensor": [[2.43, 0, 0], [0, 2.52, 0], [0, 0, 1.85]]}, {"site": "Ge", "mean": 3.19, "tensor": [[3.69, 0, 0], [0, 3.38, 0], [0, 0, 2.49]]}, {"site": "O1", "mean": -1.91, "tensor": [[-2.62, 0, 0], [0, -1.12, 0], [0, 0, -1.98]]}, {"site": "O2", "mean": -1.77, "tensor": [[-1.75, 0, 0], [0, -2.39, 0.55], [0, 0.58, -1.18]]}], "infrared_active_frequencies_cm-1": [50, 155, 187, 267, 329, 362, 407, 603, 646, 780, 847], "permittivity_that_each_adds": [0.05, 0.05, 0.62, 0.8, 0.12, 0.06, 0.89, 0.21, 0.25, 0.31, 0.04], "other_optical_frequencies_cm-1": [285], "highest_polar_longitudinal_frequency_cm-1": 892}, "structure": {"cell": {"a": 3.005, "b": 5.567, "c": 8.483}, "sites": [["Zn", "2a", 0, 0, 0], ["Ge", "2b", 0.5, 0, 0.3674], ["O", "2a", 0, 0, 0.2485], ["O", "4e", 0.5, 0.2358, 0.9731]], "relaxed_in": "r²SCAN", "starting_structure": "a calculated one from the Alexandria database"}, "ground_state": {"method": "r²SCAN", "program": "our DFT code", "energy_above_hull_meV_per_atom": 87, "magnetic_order": "none"}, "repeats": [{"of": "the dielectric response", "report": ["VASP calculated the response to a field from finite fields, and the vibrations at Γ from displacements in r²SCAN, for the crystal as our DFT code relaxed it.", "Electronic permittivity ε∞, with the ions held: 3.29 along a, 3.22 along b and 2.76 along c, with a mean of 3.09. Well below the gap and above the vibrations, the mean gives a refractive index of 1.757, and the birefringence is 0.152.", "Born charges in e, as means over directions: Zn +2.26 (principal values +1.86, +2.41 and +2.51), Ge +3.19 (principal values +2.49, +3.36 and +3.70), O1 −1.91 (principal values −2.62, −1.99 and −1.11), O2 −1.77 (principal values −2.60, −1.74 and −0.96). For a shift and a field along c they are +1.86, +2.49, −1.99 and −1.18.", "Static permittivity, with the ions free and the cell held: 6.78 along a, 7.05 along b and 5.70 along c, with a mean of 6.51. Of the 3.43 that the ions add to the mean, 0.86 comes from the vibration at 410 cm⁻¹ (kinetic energy 76% O and 21% Zn), 0.81 from that at 267 cm⁻¹ (50% O and 47% Zn) and 0.62 from that at 188 cm⁻¹ (64% Zn, 18% Ge and 17% O). The lowest vibration that adds 0.1 or more is at 24 cm⁻¹ (92% O), and adds 0.13. The polar vibrations' mean frequency, weighted by what each adds and taken over inverse squares, is 110 cm⁻¹.", "Optical vibrations at Γ, without the longitudinal shift, in cm⁻¹: 24*, 152*, 188*, 267*, 284, 326*, 360*, 410*, 610*, 658*, 801*, 863*. Those marked * are infrared-active. The lowest one's kinetic energy is 92% O, and the highest one's 95% O. With the field that a long polar wave brings, the highest frequency in any direction is 910 cm⁻¹, and that vibration's kinetic energy is 80% O and 19% Ge.", "VASP's response to a field is on a fixed k-mesh, and unlike our DFT code's has no test of its own error. We set its finite fields up to 2.5 times as strong as those from which VASP warns of tunnelling."]}], "notes_on_the_results": {"notes": ["Of the 3.38 that the ions add to the mean permittivity, 0.89 comes from the vibration at 407 cm⁻¹ (kinetic energy 76% O and 20% Zn), 0.80 from that at 267 cm⁻¹ (48% O and 48% Zn) and 0.62 from that at 187 cm⁻¹ (65% Zn, 18% Ge and 17% O). The polar vibrations' mean frequency, weighted by what each adds and taken over inverse squares, is 296 cm⁻¹. That leaves out those under 187 cm⁻¹, which together add only 0.09.", "The lowest optical vibration's kinetic energy is 92% O, and the highest one's 95% O.", "The remaining notes are on the crystal's structure and ground state.", "Another structure of this formula, one from the Materials Project in space group R-3, lies 71 meV per atom below the crystal."]}, "run_times": {"this_property": ["Our DFT code, r²SCAN DFPT Γ-point phonons, permittivity and Born charges with their ground state (5 atoms, 224 k-points, further k-points of its own for the field's response): 16 s on 16 vCPUs (AMD EPYC)."]}}